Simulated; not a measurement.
{"formula": "BaIr2Si2", "space_group": "Fddd", "property": "Bader charges", "method": {"name": "r²SCAN, with Bader's analysis of the density", "program": "our DFT code", "known_error": "In our tests on over 100 crystals, our DFT code's and VASP's mean charges of an element differed by 0.01 e in the median, and by about 0.3 e at most, in perchlorates, where our DFT code's match a calculation with all the electrons."}, "notes": ["A Bader charge is not an oxidation state: in a salt it's usually smaller, and in an alloy it also counts how the atoms share the space.", "Our own script averages the atoms' charges, and gives any maximum of the density on a bond between two like atoms of a non-metal or metalloid to those atoms.", "Electrons between the atoms, as in an electride, count as an atom's unless the density has a maximum there.", "The values leave out spin–orbit coupling."], "caution": "The crystal's structure or ground state is in some doubt; see the notes after the results.", "values": {"mean_charges_e": {"Ba": 1.33, "Ir": -1.77, "Si": 1.11}, "mean_basin_volumes_Å3": {"Ba": 24.7, "Ir": 25.8, "Si": 13.0}}, "structure": {"origin_choice": 2, "cell": {"a": 6.484, "b": 10.425, "c": 12.121}, "sites": [["Ba", "8a", 0.125, 0.125, 0.125], ["Ir", "16g", 0.125, 0.125, 0.5022], ["Si", "16f", 0.125, 0.4461, 0.125]], "relaxed_in": "r²SCAN", "starting_structure": "a calculated one from the Alexandria database"}, "ground_state": {"method": "r²SCAN", "program": "our DFT code", "energy_above_hull_meV_per_atom": 69, "magnetic_order": "none", "kind_of_order_is_decided_in_this_method": false}, "notes_on_the_results": {"notes": ["The remaining notes are on the crystal's structure and ground state.", "The crystal lies 69 meV per atom above another structure of this formula, one from the Materials Project in space group P2_1/c."]}, "run_times": {"this_property": ["Our DFT code, r²SCAN single point with Bader charges (10 atoms, 8×8×8 k-mesh): 66 s on 4 vCPUs (Intel Xeon)."]}}